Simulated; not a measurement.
{"material": "amorphous Hf₈₉Zr₁₁ oxide", "nominal_atomic_percent": {"Hf": 29.67, "O": 66.67, "Zr": 3.67}, "how_its_cells_were_made": "The learned potential PET-MAD-S 1.6 cooled 6 melts of about 100 atoms (starting temperature 4200 to 4500 K) at 93 to 98 K/ps, with its pressure corrected to DFT's, to 45% of their starting temperature, and then to 300 K in a few ps. VASP, in r²SCAN+rVV10 without spin, then relaxed each glass's atoms and volume at 0 K. Springs kept the hot anions from pairing. So fast a quench leaves more disorder than a real glass has, and the composition may really crystallise or unmix.", "cell": "Number 2 of 6. One cell's values scatter about the glass's.", "atoms_in_the_cell": {"Hf": 30, "O": 66, "Zr": 3}, "structure": {"method": "A learned potential's quench, last relaxed in r²SCAN+rVV10 by our DFT code.", "cubic_cell_side_angstrom": 10.814, "positions_angstrom": {"Hf": [[8.31, 7.64, 2.74], [8.49, 9.53, 7.48], [7.95, 2.66, 4.54], [7.4, 6.14, 6.19], [5.09, 5.78, 8.35], [0.93, 1.51, 1.0], [6.26, 1.88, 1.63], [9.0, 3.77, 7.92], [0.71, 5.55, 1.27], [5.36, 4.67, 3.4], [8.76, 1.26, 10.27], [6.09, 2.88, 7.05], [3.32, 7.03, 2.24], [0.9, 2.08, 8.76], [5.74, 0.61, 9.35], [3.94, 7.69, 5.47], [6.15, 6.32, 0.5], [9.8, 0.38, 3.14], [3.75, 3.56, 0.36], [0.44, 1.15, 5.82], [3.65, 10.79, 6.8], [4.01, 8.5, 9.75], [6.17, 9.54, 1.37], [2.72, 4.26, 6.22], [0.93, 9.15, 7.8], [9.26, 6.91, 9.48], [6.31, 10.63, 4.45], [1.44, 5.8, 8.93], [1.98, 3.24, 3.57], [10.17, 5.57, 4.63]], "O": [[5.2, 4.81, 10.1], [8.04, 2.73, 6.52], [6.99, 3.39, 2.85], [0.64, 7.26, 7.82], [7.61, 8.13, 0.85], [9.72, 9.14, 2.83], [0.98, 4.4, 4.96], [4.61, 9.84, 8.23], [10.59, 2.57, 7.08], [0.26, 7.32, 4.89], [2.91, 8.35, 3.76], [4.65, 6.57, 3.91], [4.48, 4.14, 7.26], [7.05, 2.24, 8.79], [0.56, 10.48, 4.44], [1.76, 4.04, 8.03], [4.75, 3.13, 2.09], [10.11, 5.28, 8.78], [9.23, 5.13, 6.32], [8.28, 7.51, 7.74], [0.52, 1.84, 3.06], [7.72, 10.63, 8.89], [1.74, 0.62, 7.5], [8.13, 5.72, 10.73], [2.15, 4.99, 10.71], [3.74, 3.93, 4.43], [5.4, 0.23, 2.56], [2.08, 9.38, 9.41], [2.77, 7.91, 0.4], [7.86, 2.79, 0.58], [7.51, 9.94, 5.89], [5.56, 6.99, 6.62], [1.22, 10.4, 1.51], [9.78, 6.13, 2.42], [4.88, 10.05, 10.68], [4.48, 5.45, 1.56], [9.69, 1.02, 1.26], [9.82, 2.78, 9.46], [0.08, 0.65, 9.96], [7.08, 0.34, 0.4], [4.67, 9.86, 5.34], [5.02, 1.99, 10.68], [8.35, 6.87, 4.62], [7.04, 4.86, 7.85], [5.75, 7.36, 9.55], [2.06, 5.3, 2.7], [10.26, 10.26, 6.94], [10.1, 8.88, 9.47], [2.39, 2.75, 1.71], [9.51, 1.41, 4.89], [6.56, 4.52, 5.17], [10.51, 3.85, 1.17], [6.87, 8.99, 3.28], [2.53, 9.04, 6.54], [2.21, 2.1, 5.36], [1.1, 7.61, 1.97], [2.23, 2.28, 10.2], [3.31, 6.7, 8.74], [2.86, 6.18, 6.13], [9.25, 3.96, 3.68], [6.09, 1.72, 5.25], [7.77, 0.95, 3.23], [4.76, 1.46, 7.69], [7.04, 5.86, 2.33], [0.26, 6.82, 10.52], [5.03, 7.88, 1.33]], "Zr": [[8.57, 4.35, 1.7], [0.91, 8.89, 0.2], [0.89, 8.66, 3.7]]}}, "density": {"method": "The volume that VASP's r²SCAN+rVV10 gave after the learned potential's quench.", "known_error": "It was 4% from the measured density (root mean square) in 45 oxide glasses and dense films.", "g_per_cm3": 8.78}, "thermal_conductivity": {"method": "Calculated by the harmonic theory of Allen and Feldman, in r²SCAN+rVV10 without spin, by our plane-wave PAW DFT code. That relaxed the cell's atoms again at its volume, to 0.003 eV/Å, and found its force constants by perturbation theory, at 500 eV and Γ. They were interpolated to 4×4×4 wavevectors, with the long-ranged forces of the Born charges. A mode's diffusivity sums its couplings to the others by the heat flux, and we gave that sum's delta function a Gaussian's standard deviation of 1.1 meV, which is four spacings of the lower half of the modes. The modes have Bose–Einstein statistics, and the structure is frozen at every temperature. Anharmonicity, the long free paths of sound waves, any electrons' heat and a film's interfaces are left out.", "known_error": "It usually reads low, and it failed its check on films. For about 55 bulk oxide glasses at room temperature, it gave a median 0.8 of the measured value, and 0.65 to 1.1 for eight in ten. About a quarter of those were measured as diffusivities, which we multiplied by our own heat capacities. For 19 oxide and nitride films the median was 0.8 too, but that range was 0.5 to 1.6, and it predicted the changes between one laboratory's films no better than assuming none. In–Zn and In–Ga–Zn oxides read 0.45 to 0.75, and no oxide of Hf or Zr could be checked. Other temperatures are nearly unchecked, and the cold values can be much lower still, as Si₃N₄'s was at 100 K.", "at_300_k_w_per_m_k": 0.825, "along_x_y_and_z_at_300_k_w_per_m_k": [0.778, 0.829, 0.868], "by_temperature_w_per_m_k": {"100 K": 0.409, "150 K": 0.562, "200 K": 0.679, "250 K": 0.764, "300 K": 0.825, "400 K": 0.902, "500 K": 0.945, "600 K": 0.97}}, "dielectric_response": {"method": "Perturbation theory in r²SCAN+rVV10 by our DFT code, on a shifted 2×2×2 mesh, with the ions' part from the harmonic modes at Γ. One soft mode can dominate that part in a cell.", "known_error": "These weren't themselves checked against measurements. In 356 oxide cells both constants were a median 2% above those of a method in VASP, whose static constant erred by about 25% against measured oxides. That one was 1.6 to 1.8 times too high for five of nine films with much La or Zr, and only 0.4 to 0.6 of the four highest measured constants, those of Nb₂O₅, SrTa₂O₆, LaLuO₃ and a bismuth borate.", "electronic_dielectric_constant": 4.28, "static_dielectric_constant": 32.6, "mean_born_charges_e": {"Hf": 5.0, "O": -2.49, "Zr": 4.86}}, "run_times": ["r²SCAN+rVV10 relaxation, perturbation theory with a field and Allen–Feldman sums in our DFT code (99 atoms): 919 s on 16 vCPUs (AMD EPYC)."]}